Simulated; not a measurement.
{"formula": "CuFeSe2", "space_group": "P-42m", "property": "the gap in a hybrid made for molecules, with unscreened exchange at long range", "method": {"name": "a long-range corrected hybrid, starting from the crystal as relaxed in r²SCAN", "program": "dft", "settings": {"hybrid": "CAM-B3LYP"}, "run_in": "CAM-B3LYP", "as_run": ["The DFT code calculated the crystal as relaxed in r²SCAN, with no atom moved and in its magnetic order, in CAM-B3LYP, which has 19% exact exchange at short range and 65% at long range, with parameters fitted to molecules."], "in_general": "CAM-B3LYP (Yanai et al., 2004) and LC-ωPBE (Vydrov and Scuseria, 2006) lack a crystal's screening. Spin–orbit coupling and zero-point motion are left out. Allowing for those, in our tests CAM-B3LYP's gaps were 1 to 3 eV too wide in semiconductors and main-group oxides, and LC-ωPBE's 4 to 5, reaching 5 and 7 with partly filled d shells. CAM-B3LYP was within about 1 eV in alkali halides and alkaline-earth fluorides. The DFT code gives the levels and the moments. Our own scripts find the band edges, taking levels between the k-mesh's points from a like hybrid of shorter range.", "caveats": ["X-rays barely tell Cu from Fe. Here Fe is on two sites in equal numbers, as Mössbauer spectra show. The structure was published in P-42c, but lies within 0.1 Å of one in P-42m with half the cell."]}, "notes": ["The DFT code calculated the crystal as relaxed in r²SCAN, with no atom moved and in its magnetic order, in CAM-B3LYP, which has 19% exact exchange at short range and 65% at long range, with parameters fitted to molecules."], "values": {"band_gap_by_CAM-B3LYP_in_eV": 4.05}, "structure": {"cell": {"a": 5.54, "c": 5.595}, "sites": [["Cu", "2e", 0.5, 0, 0], ["Fe", "1a", 0, 0, 0], ["Fe", "1c", 0, 0, 0.5], ["Se", "4n", 0.2474, 0.2474, 0.2536]], "relaxed_in": "r²SCAN", "starting_structure": "a guess, made by exchanging Cu and Fe in an entry of the Crystallography Open Database"}, "notes_on_the_results": {"notes": ["Band gap (CAM-B3LYP): 4.05 eV, indirect. The least direct gap is 4.13 eV. That is in the zone of the magnetic cell, which is twice as large as the crystal's primitive cell and folds its bands. r²SCAN's own gap is 0.58 eV, and its least direct gap is 0.86 eV.", "Moments in CAM-B3LYP: Fe2 3.62 (3.29 before), Fe1 3.51 (3.18 before) μB, with a net moment of 0.00 μB per formula unit."]}, "run_times": {"this_calculation": ["CAM-B3LYP single point (16 atoms, 24 k-points, spin-polarised): 6.8 min on 16 vCPUs (AMD EPYC).", "The DFT code, double-range-separated hybrid single point with band energies (16 atoms, 24 k-points, bands at 8 k-points, spin-polarised): 11 min on 16 vCPUs (Intel Xeon).", "Together these used 4.8 vCPU-hours."]}}